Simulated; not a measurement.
{"formula": "Nb5S2", "space_group": "C2/c", "property": "Bader charges", "method": {"name": "r²SCAN, with Bader's analysis of the density", "program": "our DFT code", "known_error": "In our tests on over 100 crystals, our DFT code's and VASP's mean charges of an element differed by 0.01 e in the median, and by about 0.3 e at most, in perchlorates, where our DFT code's match a calculation with all the electrons."}, "notes": ["Sites are numbered by element in the order of the structure's list, and are given only where an element's atoms differ by 0.05 e or more.", "A Bader charge is not an oxidation state: in a salt it's usually smaller, and in an alloy it also counts how the atoms share the space.", "Our own script averages the atoms' charges, and gives any maximum of the density on a bond between two like atoms of a non-metal or metalloid to those atoms.", "Electrons between the atoms, as in an electride, count as an atom's unless the density has a maximum there."], "values": {"mean_charges_e": {"Nb": 0.64, "S": -1.59}, "charges_of_unlike_sites_e": {"Nb1": 0.81, "Nb2": 0.56, "Nb3": 0.63}, "mean_basin_volumes_Å3": {"Nb": 16.3, "S": 16.7}}, "structure": {"cell": {"a": 13.886, "b": 5.568, "c": 5.972, "beta": 95.3}, "sites": [["Nb", "4e", 0, 0.0932, 0.25], ["Nb", "8f", 0.0924, 0.4243, 0.918], ["Nb", "8f", 0.2247, 0.1316, 0.2769], ["S", "8f", 0.1132, 0.173, 0.5855]], "relaxed_in": "r²SCAN", "starting_structure": "a calculated one from the Alexandria database"}, "ground_state": {"method": "r²SCAN", "program": "our DFT code", "energy_above_hull_meV_per_atom": 111, "magnetic_order": "none"}, "run_times": {"this_property": ["Our DFT code, r²SCAN single point with Bader charges (14 atoms, 392 k-points): 21 s on 16 vCPUs (AMD EPYC)."]}}